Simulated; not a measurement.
{"series": "Core levels of the products of the adsorption of SiHx on bare Rh(111)", "what_changes": "the number of H", "about": "These values are gathered from the members' own records, and the series may have further members that aren't given here. A pair of members is compared in the methods that have both. The methods disagree on it if two put it in opposite orders, each by more than any stated margin, and it's otherwise too close to tell if one is within that margin. Signs are counted likewise. A percentage is null where the mean size is within the margin. Agreement between methods doesn't show that they're right.", "quantities": [{"quantity": "Si 2p3/2 binding energy from the Fermi level, in eV", "methods_and_checks": ["Plane-wave PAW DFT in VASP 6.6.1, as the difference of total energies with and without a core hole, corrected on a surface for the hole's periodic images. Each functional takes the same structure, which r²SCAN+rVV10 in our DFT code relaxed, mostly from a learned potential's proposal. Each element's binding energies are tied to one measured line, so the functionals' agreement on their size shows little, and it's their changes between members that test them. The runs have a frozen core, and on our test molecules r²SCAN's 2p shifts of Al, Si, P and S were on average 6 to 7% larger than all-electron PySCF's, by up to 0.6 eV, and some metals' were off by as large a share or more. A small shift whose initial- and final-state parts nearly cancel can be off by a larger one. A member with unlike atoms of an element gives the sort that its note names. Unless the quantity names an element, that atom can be of another element from one member to the next, as the one that binds comes first. Outside metals each face has its own zero, its vacuum level, so a change of binding energy between faces includes that of their potentials, and spectra wouldn't show it as it stands. Members can differ in their site and coverage, and their own records have the known errors."], "members": [{"member": "SiH2", "note": "2p3/2 of Si in SiH, bonded to H, and to 3 Rh of the surface; its sort is unchecked against measurements", "r²SCAN": 99.01, "RPBE": 99.1, "PBEsol": 99.19}, {"member": "SiH3", "note": "2p3/2 of Si in SiH, bonded to H, and to 3 Rh of the surface; its sort is unchecked against measurements", "r²SCAN": 99.05, "RPBE": 99.13, "PBEsol": 99.23}, {"member": "SiH4", "note": "2p3/2 of Si in SiH, bonded to H, and to 3 Rh of the surface; its sort is unchecked against measurements", "r²SCAN": 99.09, "RPBE": 99.17, "PBEsol": 99.27}], "agreement": {"margin": 0.1, "all methods": {"on_each_member's_sign": {"agree": 3, "disagree": 0}, "on_each_pair's_order": {"agree": 0, "disagree": 0, "too_close_to_tell": 3}}, "RPBE against r²SCAN": {"on_each_member's_sign": {"agree": 3, "disagree": 0}, "on_each_pair's_order": {"agree": 0, "disagree": 0, "too_close_to_tell": 3}, "mean_difference": 0.0833, "mean_absolute_difference_as_percent_of_the_mean_size": 0.1, "mean_absolute_difference_in_changes_between_members_as_percent_of_their_mean_size": null}, "PBEsol against r²SCAN": {"on_each_member's_sign": {"agree": 3, "disagree": 0}, "on_each_pair's_order": {"agree": 0, "disagree": 0, "too_close_to_tell": 3}, "mean_difference": 0.18, "mean_absolute_difference_as_percent_of_the_mean_size": 0.2, "mean_absolute_difference_in_changes_between_members_as_percent_of_their_mean_size": null}}}, {"quantity": "shift of the named atom's line from the free molecule's, in eV", "methods_and_checks": ["Plane-wave PAW DFT in VASP 6.6.1, as the difference of total energies with and without a core hole, corrected on a surface for the hole's periodic images. Each functional takes the same structure, which r²SCAN+rVV10 in our DFT code relaxed, mostly from a learned potential's proposal. Each element's binding energies are tied to one measured line, so the functionals' agreement on their size shows little, and it's their changes between members that test them. The runs have a frozen core, and on our test molecules r²SCAN's 2p shifts of Al, Si, P and S were on average 6 to 7% larger than all-electron PySCF's, by up to 0.6 eV, and some metals' were off by as large a share or more. A small shift whose initial- and final-state parts nearly cancel can be off by a larger one. A member with unlike atoms of an element gives the sort that its note names. Unless the quantity names an element, that atom can be of another element from one member to the next, as the one that binds comes first. Outside metals each face has its own zero, its vacuum level, so a change of binding energy between faces includes that of their potentials, and spectra wouldn't show it as it stands. Members can differ in their site and coverage, and their own records have the known errors."], "members": [{"member": "SiH2", "note": "2p3/2 of Si in SiH, bonded to H, and to 3 Rh of the surface; counted from free SiH2's Si bonded to 2 H; its sort is unchecked against measurements", "r²SCAN": -4.14, "RPBE": -4.23, "PBEsol": -3.94}, {"member": "SiH4", "note": "2p3/2 of Si in SiH, bonded to H, and to 3 Rh of the surface; counted from free SiH4's Si bonded to 4 H; its sort is unchecked against measurements", "r²SCAN": -2.87, "RPBE": -2.96, "PBEsol": -2.54}], "agreement": {"margin": 0.1, "all methods": {"on_each_member's_sign": {"agree": 2, "disagree": 0}, "on_each_pair's_order": {"agree": 1, "disagree": 0}}, "RPBE against r²SCAN": {"on_each_member's_sign": {"agree": 2, "disagree": 0}, "on_each_pair's_order": {"agree": 1, "disagree": 0}, "mean_difference": -0.09, "mean_absolute_difference_as_percent_of_the_mean_size": 2.6, "mean_absolute_difference_in_changes_between_members_as_percent_of_their_mean_size": 0.0}, "PBEsol against r²SCAN": {"on_each_member's_sign": {"agree": 2, "disagree": 0}, "on_each_pair's_order": {"agree": 1, "disagree": 0}, "mean_difference": 0.265, "mean_absolute_difference_as_percent_of_the_mean_size": 7.6, "mean_absolute_difference_in_changes_between_members_as_percent_of_their_mean_size": 10.2}}}, {"quantity": "shift from the substrate's own line, of a surface atom that the species has changed, in eV", "methods_and_checks": ["Plane-wave PAW DFT in VASP 6.6.1, as the difference of total energies with and without a core hole, corrected on a surface for the hole's periodic images. Each functional takes the same structure, which r²SCAN+rVV10 in our DFT code relaxed, mostly from a learned potential's proposal. Each element's binding energies are tied to one measured line, so the functionals' agreement on their size shows little, and it's their changes between members that test them. The runs have a frozen core, and on our test molecules r²SCAN's 2p shifts of Al, Si, P and S were on average 6 to 7% larger than all-electron PySCF's, by up to 0.6 eV, and some metals' were off by as large a share or more. A small shift whose initial- and final-state parts nearly cancel can be off by a larger one. A member with unlike atoms of an element gives the sort that its note names. Unless the quantity names an element, that atom can be of another element from one member to the next, as the one that binds comes first. Outside metals each face has its own zero, its vacuum level, so a change of binding energy between faces includes that of their potentials, and spectra wouldn't show it as it stands. Members can differ in their site and coverage, and their own records have the known errors."], "members": [{"member": "SiH2", "note": "3d5/2 of surface Rh bonded to 9 Rh, and to Si of the species; its sort is unchecked against measurements", "r²SCAN": -0.26, "RPBE": -0.29, "PBEsol": -0.31}, {"member": "SiH3", "note": "3d5/2 of surface Rh bonded to H and 9 Rh, and to Si of the species; its sort is unchecked against measurements", "r²SCAN": -0.17, "RPBE": -0.2, "PBEsol": -0.24}, {"member": "SiH4", "note": "3d5/2 of surface Rh bonded to H and 9 Rh, and to Si of the species; its sort is unchecked against measurements", "r²SCAN": -0.15, "RPBE": -0.18, "PBEsol": -0.21}], "agreement": {"margin": 0.1, "all methods": {"on_each_member's_sign": {"agree": 3, "disagree": 0}, "on_each_pair's_order": {"agree": 0, "disagree": 0, "too_close_to_tell": 3}}, "RPBE against r²SCAN": {"on_each_member's_sign": {"agree": 3, "disagree": 0}, "on_each_pair's_order": {"agree": 1, "disagree": 0, "too_close_to_tell": 2}, "mean_difference": -0.03, "mean_absolute_difference_as_percent_of_the_mean_size": 15.5, "mean_absolute_difference_in_changes_between_members_as_percent_of_their_mean_size": null}, "PBEsol against r²SCAN": {"on_each_member's_sign": {"agree": 3, "disagree": 0}, "on_each_pair's_order": {"agree": 0, "disagree": 0, "too_close_to_tell": 3}, "mean_difference": -0.06, "mean_absolute_difference_as_percent_of_the_mean_size": 31.0, "mean_absolute_difference_in_changes_between_members_as_percent_of_their_mean_size": null}}}]}